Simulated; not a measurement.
{"fragment": "cyclo[C(CHCH3)CH(O)CHCHCH]", "formula": "C7H8O", "face": "Rh(100)", "about": "Part of a network of reactions for the thermal atomic layer deposition of Rh on itself. The slab was cut from the crystal at rev-vdW-DF2's lattice (a = 3.811 Å), and is 7.6 Å thick, with its lowest 60% of atoms held. In rev-vdW-DF2 its surface energy is 14% above that of the lowest face that was tried, (111). In rev-vdW-DF2's tests of this slab with Cl, CO and an adatom, a finer k-mesh than the energies' moved an energy of adsorption by up to 0.01 eV (0.6%), a wider cell (where the site was the same) by 0.007 eV (0.4%), and more held layers by 0.02 eV (1.1%), where the percentages are of those energies' mean size.", "method": "Plane-wave PAW DFT. rev-vdW-DF2 made the structures and vibrations, from starts that learned potentials proposed, and r²SCAN+rVV10, optB88-vdW and RPBE are single points on those structures. optB88-vdW is close kin to rev-vdW-DF2, so their agreement shows little, and RPBE has no dispersion, so it binds large fragments too weakly. A star marks what is adsorbed. Each fragment is alone in its cell on a clean face, where a film that grows is crowded and rough. Energies are electronic, with no zero-point energy unless they say so. The slab is Rh80, with its lowest 48 atoms held, in a cell of 1.16 nm² by 25 Å, with a dipole correction. Its k-mesh is 2×2 shifted for structures and 3×3 for energies, which are extrapolated from a Gaussian smearing of 0.2 eV. Each energy had a search for lower electronic states. rev-vdW-DF2's also tested for a magnet, and the other methods have spin only where it found one. Free molecules and solids were relaxed in rev-vdW-DF2 too, in cells and meshes of their own, and each method has one cutoff for them and the slab. Atoms count as bonded within 1.22 times the sum of their covalent radii plus 0.1 Å, and hollows of different stacking aren't told apart. Wavenumbers are with the slab held still, so by the reduced mass the stretch of a bond to one of its atoms is too low, by up to about half where that atom is much the lighter.", "search": "The learned potential PET-MAD relaxed 112 starts, which were made by docking it at random sites. It then tried 96 changes to the lowest. Another learned potential relaxed 144 more starts. DFT relaxed 5 of the proposed structures.", "known_errors": ["Against 9 binding energies of H, O and small molecules on Ru, Rh and Ir, derived from measurements, the mean absolute error was 0.33 eV (29% of the mean size) in rev-vdW-DF2, 0.49 (43%) in r²SCAN+rVV10, 0.33 (29%) in optB88-vdW and 0.29 (25%) in RPBE. In rev-vdW-DF2, all of them were too strong. RPBE's error is mostly that of NH₃ and two alkanes, which it binds too weakly or not at all. In rev-vdW-DF2, 7 differences between them of over 0.2 eV (0.61 on average) were 25% off, and 100% had the right sign. So rev-vdW-DF2 missed our pass mark (0.2 eV and 25%, with differences under 50% off and 85% right in sign). Trends between faces are barely tested. No measured case had a halogen, a precursor or a large ligand, or was on Mo or a compound.", "A random 75 early fragments were searched again, about three times as hard and from another seed. In rev-vdW-DF2 that found a state over 0.1 eV lower (3% of a mean formation energy) in 6 of them, by at most 0.8 eV. The larger ones among them had had about 50 to 65 starts on PET-MAD, where later ones have 112."], "first_starts_that_became_something_else_on_PET-MAD": {"cyclo[C(CHCH3)C(O)CHCHCH]* + H*": 27, "cyclo[C(CHCH3)CH(O)CHCCH]* + H*": 4, "[CH3][CH][C]1[CH][CH][CH]2[O][CH]12*": 2, "cyclo[C(CHCH3)CH(O)CCHCH]* + H*": 2, "others": 4}, "formation_energy_eV": {"reaction": "7 CH4(g) + H2O(g) → cyclo[C(CHCH3)CH(O)CHCHCH]* + 11 H2(g)", "rev-vdW-DF2": 5.57, "r²SCAN+rVV10": 6.14, "optB88-vdW": 5.56, "RPBE": 8.58, "range": "3.02 eV, 47% of their mean size (0.58 eV without RPBE)", "signs": "agree"}, "in_rev-vdW-DF2": {"bonded": "C to 1 Rh (×5); O to 1 Rh", "bonds_to_the_slab_Å": {"C5–Rh(s)": [2.17], "C7–Rh(s)": [2.24], "C8–Rh(s)": [2.13], "C10–Rh(s)": [2.25], "C12–Rh(s)": [2.12], "O16–Rh(s)": [1.96]}, "own_bonds_Å": {"C1–C5": 1.5, "C5–C7": 1.42, "C7–C8": 1.46, "C8–C10": 1.44, "C10–C12": 1.46, "C7–C14": 1.54, "C12–C14": 1.55, "C14–O16": 1.39}, "bader_charge_e": -0.52, "bader_charges_e": {"C1": 0.01, "C5": -0.07, "C7": -0.08, "C8": -0.09, "C10": -0.09, "C12": -0.1, "C14": 0.58, "O16": -0.95}, "work_function_eV": {"clean": 5.37, "with_it": 4.56}, "d_band_centre_of_the_bonded_atoms_when_clean_eV": -1.69, "largest_move_of_a_slab_atom_Å": 0.18, "wavenumbers_cm-1": "73 92 97 151 201 215 301 322 375 410 423 426 479 571 582 611 713 761 783 836 841 902 910 954 972 999 1028 1051 1068 1144 1168 1224 1249 1259 1307 1334 1346 1401 1412 1457 2774 2840 2905 2940 2994 3017 3056 3072", "poses_and_their_eV_above_it_on_the_structures_mesh": [["C to 1 Rh (×5); O to 1 Rh", 0.0], ["C to 1 Rh (×5); O to 1 Rh", 0.03], ["C to 1 Rh (×4); C to 2 Rh; O to 2 Rh", 0.14], ["C to 1 Rh (×4); C to 2 Rh; O to 2 Rh", 0.19], ["C to 1 Rh (×5); O to 2 Rh", 0.23]], "structure_Å": "C1 0.00 0.00 2.89; H2 0.90 0.50 2.47; H3 0.09 -1.08 2.74; H4 0.01 0.20 3.98; C5 -1.26 0.56 2.28; H6 -1.38 1.64 2.40; C7 -2.46 -0.19 2.18; C8 -3.81 0.38 2.18; H9 -4.03 1.38 2.55; C10 -4.76 -0.70 2.14; H11 -5.81 -0.58 2.41; C12 -4.08 -1.99 2.11; H13 -4.56 -2.84 2.61; C14 -2.62 -1.69 2.51; H15 -2.57 -1.77 3.62; O16 -1.65 -2.55 2.01; Rh(s) -1.55 0.18 0.17; Rh(s) -4.32 0.19 0.12; Rh(s) -4.29 -2.53 0.07; Rh(s) -1.56 -2.57 0.05"}, "run_times": ["a search for a fragment's poses with the learned potential PET-MAD (96 atoms): 913 s on 16 vCPUs (AMD EPYC).", "relaxations with a learned potential, and not DFT (96 atoms): 20 s on one shared H100.", "rev-vdW-DF2 relaxation of a slab, 6 runs (80 to 96 atoms): 67 to 563 s each on 16 vCPUs (AMD EPYC, Intel Xeon).", "rev-vdW-DF2 single point on a slab, with a search for lower electronic states, 3 runs (80 to 96 atoms): 36 to 883 s each on 16 vCPUs (AMD EPYC, Intel Xeon).", "r²SCAN+rVV10 single point on a slab, with a search for lower electronic states, 2 runs (80 to 96 atoms): 157 to 265 s each on 16 vCPUs (AMD EPYC).", "optB88-vdW single point on a slab, with a search for lower electronic states, 2 runs (80 to 96 atoms): 86 to 129 s each on 16 vCPUs (AMD EPYC, Intel Xeon).", "RPBE single point on a slab, with a search for lower electronic states, 2 runs (80 to 96 atoms): 111 to 153 s each on 16 vCPUs (Intel Xeon).", "rev-vdW-DF2 force constants of an adsorbate by finite differences in the DFT code, 3 runs (96 atoms): 780 to 906 s each on 16 vCPUs (AMD EPYC)."]}